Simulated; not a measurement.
{"film": "amorphous InGaZnO₄ of low density (5.24 g/cm³)", "defect": "one H in an oxygen vacancy", "method": "Plane-wave PAW DFT in VASP 6.6.1, with the potentials In_d, Ga_d_GW, Zn, O and H, at 450 eV, in a periodic amorphous cell of about 72 metal atoms, made self-consistent at the one k-point (¼, ¼, ¼). Each run begins with a rough one in PBEsol, which in a charged cell gives a BRMIX warning, as it starts from neutral atoms. Every run is a single point at a structure that r²SCAN relaxed in our DFT code, in a cell that a learned potential had quenched. A defect's structure is a minimum from a search about one site. It needn't be the lowest there, nor its charge the stable one. The cell has one defect for about 100 O, and a uniform background cancels any charge. Its O are matched to the perfect film's by the least movement, which also names any vacant site, and a distance from the defect is from the nearest of that site and its H. r²SCAN and LAK are meta-GGAs, and HSE06 is a screened hybrid. A shift is a core electron's binding energy, as XPS sees it, less its element's mean in the perfect cell. An initial-state shift has no hole, and is that of the depth of r²SCAN's 1s level, for the metals too. A shift with the hole comes from the cost in total energy of taking an electron from one atom's O 1s, In 3d, Ga 2p or Zn 2p shell and out of the cell, while the valence electrons relax, without spin, and the atoms and the other core electrons are held. That cost less the 1s level's depth is set against its mean over eight O, or two atoms of that metal, drawn at random from the perfect cell, and the difference is added to the initial-state shift. A defect's cell is aligned with the perfect one on the levels of the half of the atoms that lie furthest from the defect. The atoms described are any hydroxyl's O, the nearest metal to any H on metal and, where electrons are trapped, the nearby metal or pair of metals whose spheres gain most s electrons in r²SCAN. Beside an H, those must also match the metals that hold the electrons in our DFT code. If that leaves no O or no metal, the most changed one is added, which is that within 4 Å whose 1s level the defect moves most, up or down. In, Ga and Zn count as bonded to O within 2.65, 2.35 and 2.5 Å, and to H within 2.45, 2.2 and 2.25, and H to O within 1.3.", "film's_making": "The film is modelled by 8 cubic, periodic and stoichiometric cells of 168 atoms, with no surface and no hydrogen of their own. A learned potential cooled each from a melt, at 10 K/ps from 1,900 to 700 K, in a swollen box that it then released, which left it less dense, with wider voids. r²SCAN relaxed the cells to zero pressure, though a cube keeps a shear stress of about 1 GPa, and aged them: it put a vacancy (neutral, and +2) or a proton at each O, or a hydride beside each metal atom, relaxed, undid that and relaxed again, and kept any form that was over 0.04 eV lower with no O–O or metal–metal bond. A wider search can still find lower ones. A sputtered or ALD film isn't made so, and its structure may differ.", "known_errors": "An initial-state shift can have the wrong sign beside a defect: in our first 450 or so defects, r²SCAN's hole added 0.4 to 1.0 eV at a hydroxyl, and took 0.3 to 1.0 eV from a metal with trapped electrons, 0.2 ± 0.1 from a hydride's metal and 0.1 ± 0.2 from an O beside a vacancy. Beside a charged defect that was alone, with no free carriers, the shifts would be roughly 0.2 eV higher for each positive charge and lower for each negative one, which can be 100% of them, and that isn't added. The few drawn atoms leave the zero of the shifts with a hole unsure by about 0.04 eV, or 8% of a shift of 0.5 eV. In five defects' cells, a cutoff of 600 eV or four k-points moved r²SCAN's shifts by at most 0.01 eV, or 2% of their mean size. Between gases, such shifts were within about 5% of those of PySCF with all electrons, though each metal had only two or three gases. No larger cell was tried, and no second code has repeated a film.", "lab_check": "Against hydroxyls' measured O 1s shifts in eight crystalline hydroxides and oxyhydroxides, r²SCAN's were 14% (0.16 eV) off on average, mostly too small, which passes our bar of 25%. LAK's and HSE06's were 12% off. In amorphous InGaZnO₄, ZnGa₂O₄ and ZnAl₂O₄, seven separations of O 1s from a metal's line, less the same in that metal's own oxide, were 92% (0.23 eV) off in r²SCAN, which misses that bar, though the sources themselves scatter by 0.1 to 0.3 eV. The shifts of metal–metal bonds in GaSe and InSe had the right sign and were 33% too small, but are too few for a test. No shift at a vacancy or a hydride was checked.", "series": "XPS shifts: single H atoms in oxygen vacancies in amorphous InGaZnO₄ of low density (5.24 g/cm³)", "cell": {"name": "cell 6, site 162, from a later search", "atoms_with_no_defect": "In24 Ga24 Zn24 O96", "side_Å": 13.49, "film's_density_g/cm³": 5.24}, "charge": "−1", "hydrogen_is": "H on metal", "metals_about_the_vacant_site_in_the_perfect_film": "InZn2", "atoms_within_4_Å_of_the_defect_or_described_below,_by_their_numbers_in_this_cell,_xyz_in_Å": "the vacant site: 1.93 1.59 -0.11; H 167: 0.00 0.00 0.00; Zn 53: 1.38 0.78 -0.88; Ga 31: 0.32 -1.47 0.52; In 1: 0.77 3.10 -0.04; O 117: 3.02 -0.41 -1.16; O 150: 2.58 3.94 -1.01; O 137: 0.60 -2.51 -0.95; O 101: 1.89 -1.44 1.48; O 136: -1.11 -2.16 1.45; O 75: -1.32 2.24 -1.14; Zn 57: 4.74 1.82 0.19; O 157: 0.63 0.80 -2.65; O 96: -2.35 0.62 1.64; Ga 37: 3.42 -1.04 0.57; O 89: 4.56 0.25 1.25; O 165: -1.61 -1.13 -2.64; In 16: -1.44 0.95 -2.83; Ga 33: 3.33 4.58 0.54; Ga 29: -2.72 -1.22 1.67; In 20: -3.07 1.66 -0.15; O 122: 1.83 4.69 1.58; O 144: 4.70 3.49 1.05; O 134: 5.14 1.57 -1.70; Ga 24: 4.22 0.21 -2.52; In 15: -0.24 -2.71 -2.84; O 138: -0.64 4.61 0.21", "about_this_form": ["A wider search in r²SCAN has since found a lower form at this site and charge.", "Its H is bonded as at charge +1, and metals nearby trap the two further electrons. Except in Ga-rich films with no In, such forms nearly always lie over their site's form at +1 in HSE06, even with the Fermi level at the conduction edge."], "atoms": [{"line": "O 1s of atom 89", "is": "the most changed O within 4 Å", "neighbours_(and_how_many_O_each_metal_has)": "Ga at 1.84 Å (4 O), Zn at 1.87 Å (3 O), Zn at 1.90 Å (3 O)", "from_the_defect_Å": 3.25, "in_the_perfect_film": "Ga at 1.81 Å (4 O), Zn at 1.87 Å (3 O), Zn at 1.98 Å (4 O)", "moved_from_there_Å": 0.1, "initial-state_shift_in_r²SCAN_eV": 0.63, "of_which_the_change_from_the_perfect_film_eV": 0.58, "shift_with_the_hole_eV": {"r²SCAN": 0.81, "LAK": 0.79, "HSE06": 0.82}}, {"line": "Ga 2p of atom 31", "is": "the nearest metal to an H on metal", "neighbours": "O at 1.82, 1.83 and 1.85 Å; H at 1.59 Å; nearest metal Zn at 2.86 Å", "from_the_defect_Å": 1.59, "in_the_perfect_film": "O at 1.80, 1.80, 1.82 and 1.92 Å; nearest metal Ga at 2.90 Å", "moved_from_there_Å": 0.58, "initial-state_shift_in_r²SCAN_eV": -0.06, "of_which_the_change_from_the_perfect_film_eV": -0.22, "shift_with_the_hole_eV": {"r²SCAN": -0.25, "LAK": -0.27, "HSE06": -0.26}}, {"line": "In 3d of atom 1", "is": "a metal with a share of the trapped electrons", "neighbours": "O at 2.07, 2.22, 2.50 and 2.51 Å; nearest metal Zn at 2.54 Å", "from_the_defect_Å": 1.91, "in_the_perfect_film": "O at 2.08, 2.08, 2.15, 2.21 and 2.31 Å; nearest metal In at 3.00 Å", "moved_from_there_Å": 0.79, "s_electrons_gained_in_r²SCAN": 0.23, "initial-state_shift_in_r²SCAN_eV": 0.14, "of_which_the_change_from_the_perfect_film_eV": 0.01, "shift_with_the_hole_eV": {"r²SCAN": -0.33, "LAK": -0.33, "HSE06": -0.4}}, {"line": "Zn 2p of atom 53", "is": "a metal with a share of the trapped electrons", "neighbours": "O at 1.92 and 2.05 Å; H at 1.81 Å; nearest metal In at 2.54 Å", "from_the_defect_Å": 1.25, "in_the_perfect_film": "O at 1.89, 1.93, 1.96 and 2.11 Å; nearest metal Ga at 2.93 Å", "moved_from_there_Å": 0.71, "s_electrons_gained_in_r²SCAN": 0.06, "initial-state_shift_in_r²SCAN_eV": 1.06, "of_which_the_change_from_the_perfect_film_eV": 1.0, "shift_with_the_hole_eV": {"r²SCAN": 0.27, "LAK": 0.19, "HSE06": 0.22}}], "other_atoms_within_4_Å": {"columns": "the atom (and its neighbours), its distance from the defect in Å, its initial-state shift in r²SCAN, and the change in that from the perfect film, in eV", "rows": ["O 117 (Ga2Zn, was InGa2Zn) 2.51 0.83 -0.04", "O 150 (In2Ga) 2.60 -0.28 -0.15", "O 137 (InGa2, was InGaZn) 2.75 -0.50 -0.56", "O 101 (Ga2Zn) 2.79 -0.26 -0.28", "O 136 (Ga3) 2.83 0.38 -0.25", "O 75 (In4) 2.84 -0.12 -0.45", "Zn 57 (3 O, was 4 O) 2.84 1.05 1.26", "O 157 (InGaZn) 2.84 -0.27 -0.21", "O 96 (InGa2) 2.93 0.28 -0.12", "Ga 37 (4 O) 3.10 0.17 0.07", "O 165 (In3) 3.30 -0.40 -0.07", "In 16 (5 O) 3.31 -0.09 -0.12", "Ga 33 (4 O) 3.36 -0.15 0.20", "Ga 29 (4 O) 3.42 -0.18 -0.10", "In 20 (5 O) 3.49 0.30 -0.20", "O 122 (In2GaZn, was InGaZn) 3.53 0.13 0.26", "O 144 (Ga2Zn) 3.55 0.47 0.51", "O 134 (Ga2Zn) 3.59 0.97 0.52", "Ga 24 (4 O) 3.60 0.50 0.08", "In 15 (6 O) 3.94 -0.25 -0.33", "O 138 (In3) 3.97 -0.60 -0.11"]}, "initial-state_shifts_in_r²SCAN_of_the_cell's_95_O": {"mean_change_from_the_perfect_film_of_the_14_within_4_Å_eV": -0.03, "greatest_eV": {"here": 0.97, "at_the_same_sites_in_the_perfect_film": 1.04}, "number_over_+0.8_eV": {"here": 4, "at_the_same_sites_in_the_perfect_film": 4}}, "rough_addition_to_the_shifts_beside_the_defect_if_it_were_alone,_with_no_background_or_free_carriers,_as_a_point_charge_in_the_film's_calculated_static_permittivity_eV": -0.25, "mean_seconds_for_one_hole_on_16_vCPUs,_with_the_last_two_starting_from_r²SCAN's_orbitals": {"the start in PBEsol": 253, "r²SCAN": 412, "LAK": 532, "HSE06": 2532}, "run_times": ["r²SCAN ground state, with core levels and field gradients, in VASP, 2 runs (168 atoms): 827 to 908 s each on 16 vCPUs (AMD EPYC).", "single points with a core hole in r²SCAN, then LAK, then HSE06, in VASP, 4 runs (168 atoms): 3,176 to 4,534 s each on 16 vCPUs (AMD EPYC, Intel Xeon).", "LAK ground state, with core levels and field gradients, in VASP (168 atoms): 1,126 s on 16 vCPUs (Intel Xeon).", "HSE06 ground state, with core levels and field gradients, in VASP (168 atoms): 3,940 s on 16 vCPUs (AMD EPYC)."]}